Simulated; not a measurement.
{"formula": "AgGaTe2", "space_group": "I-42d", "property": "the electronic and static permittivities, Born charges and optical vibrations at Γ", "method": {"name": "the dielectric response, starting from the crystal as relaxed in RPBE", "program": "our DFT code", "as_run": ["Our DFT code calculated the response to a field and the vibrations at Γ by perturbation theory in RPBE, for the relaxed crystal. The k-mesh may be coarse for the vibrations. It wasn't refined further, since a small error in their forces would change the static permittivity by under 4%."], "in_general": "Perturbation theory gives the electronic permittivity and, except in most magnets, the Born charges. Where it can't take the ground state's functional, another stands in. Harmonic vibrations give the ions' part. Against measurements, r²SCAN's electronic permittivity was typically 5% off (HSE06's 2%), at worst 31% high or 66% low, and the top frequency 3%. Across 120 crystals, r²SCAN's static permittivity was typically 4% off below 20, and 21% above. Our DFT code gives the electrons' response and force constants. A repeat uses VASP. Our own scripts take slopes where runs give only forces or Berry phases, impose symmetry and sum rules, find the modes, and apply Gonze and Lee's formulas.", "caveats": ["In our tests r²SCAN's ε∞ was 7% above measurement in GaAs, but 29% in Cu₂O, whose band edge has d states."]}, "notes": ["Our DFT code calculated the response to a field and the vibrations at Γ by perturbation theory in RPBE, for the relaxed crystal. The k-mesh may be coarse for the vibrations. It wasn't refined further, since a small error in their forces would change the static permittivity by under 4%."], "caution": "Some of these results are doubtful; see the notes after them.", "values": {"electronic_permittivity": null, "static_permittivity": null, "refractive_index": null, "birefringence": null, "lowest_optical_vibration_at_Γ_in_cm⁻¹": null, "highest_vibration_at_Γ_without_the_longitudinal_shift_in_cm⁻¹": null, "highest_vibration_at_Γ_with_the_longitudinal_shift_in_cm⁻¹": null}, "structure": {"cell": {"a": 6.512, "c": 12.464}, "sites": [["Ag", "4a", 0, 0, 0], ["Ga", "4b", 0, 0, 0.5], ["Te", "8d", 0.2691, 0.25, 0.125]], "relaxed_in": "RPBE", "starting_structure": "a measured one from the Crystallography Open Database"}, "notes_on_the_results": {"notes": ["This tool's values are printed only as calculated, and are too unsure to count as results. In RPBE the least direct gap is only 0.18 eV, which is under the limit that we set for relying on the response to a field. The response to a field didn't converge with the k-points. Our DFT code puts the error of ε∞ at 14.", "Electronic permittivity ε∞, with the ions held: 12.43 in the plane of a and b and 12.93 along c, with a mean of 12.59. Well below the gap and above the vibrations, the mean gives a refractive index of 3.549, and the birefringence is 0.072, with the higher index for a field along c. In RPBE, whose gaps are usually too narrow, the least direct gap is only 0.18 eV, so the index and the figures that follow from it may be too large. In our tests r²SCAN's ε∞ was 7% above measurement in GaAs, but 29% in Cu₂O, whose band edge has d states.", "Born charges in e, as means over directions: Ag +1.34, Ga +2.71, Te −2.03 (principal values −2.79, −1.76 and −1.52).", "Static permittivity, with the ions free and the cell held: 15.5 in the plane of a and b and 16.1 along c, with a mean of 15.7. Of the 3.12 that the ions add to the mean, 0.68 comes from the vibration at 183 cm⁻¹ (kinetic energy 78% Ga and 22% Te), 0.68 from that at 172 cm⁻¹ (57% Ga and 43% Te) and 0.57 from that at 170 cm⁻¹ (60% Ga and 40% Te). The lowest vibration that adds 0.1 or more is at 31 cm⁻¹ (59% Ag and 37% Te), and adds 0.10. The polar vibrations' mean frequency, weighted by what each adds and taken over inverse squares, is 106 cm⁻¹.", "Optical vibrations at Γ, without the longitudinal shift, in cm⁻¹: 31* (×2), 48*, 53, 62* (×2), 98* (×2), 108, 112, 114, 115*, 116* (×2), 123, 170* (×2), 172*, 181, 183* (×2). Those marked * are infrared-active. The lowest one's kinetic energy is 59% Ag and 37% Te, and the highest one's 78% Ga and 22% Te. With the field that a long polar wave brings, the highest frequency in any direction is 193 cm⁻¹."], "on_the_method": {"caveats": ["This tool's values are printed only as calculated, and are too unsure to count as results.", "In RPBE, whose gaps are usually too narrow, the least direct gap is only 0.18 eV, so the index and the figures that follow from it may be too large."]}}, "run_times": {"this_calculation": ["Our DFT code, RPBE DFPT Γ-point phonons, permittivity and Born charges with their ground state (8 atoms, 147 k-points, 320-point k-mesh for the field's response in a reduced basis): 5.5 min on 16 vCPUs (Intel Xeon).", "Our DFT code, RPBE DFPT permittivity and Born charges with their ground state (8 atoms, 600 k-points, 600-point k-mesh for the field's response in a reduced basis): 4.6 min on 16 vCPUs (AMD EPYC).", "Together these used 2.7 vCPU-hours."]}}